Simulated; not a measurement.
{"formula": "LiAg2Sn", "space_group": "Fm-3m", "property": "Raman spectrum", "method": {"name": "harmonic modes at Γ, from force constants by perturbation theory in r²SCAN", "program": "The DFT code, with our own scripts for the modes and their symmetries", "known_error": "In our tests on 8 metals, half of 23 measured Raman lines were met within 2.1%, but three were 13 to 15% off."}, "notes": ["The lines' areas aren't calculated.", "The k-points can move a metal's low modes far: in our tests a denser mesh raised one by half in one metal, and made a large imaginary one real in another.", "The values leave out spin–orbit coupling."], "caution": "Some of these results are doubtful; see the notes after them.", "values": {"lines_allowed_by_symmetry": 1, "strongest_line_cm-1": 83, "strongest_line_percent_of_area": null, "strongest_line_efficiency_1e-9_per_cm_per_sr": null, "total_efficiency_1e-9_per_cm_per_sr": null, "lines": [{"frequency_cm-1": 83, "symmetry": "T2g", "kinetic_energy_and_motion": "Ag 100%"}], "optical_modes_by_where_symmetry_allows_them": {"Raman": "T2g", "infrared": "2T1u"}}, "structure": {"cell": {"a": 6.619}, "sites": [["Li", "4a", 0, 0, 0], ["Ag", "8c", 0.25, 0.25, 0.25], ["Sn", "4b", 0.5, 0.5, 0.5]], "relaxed_in": "r²SCAN", "starting_structure": "a measured one from the Crystallography Open Database"}, "ground_state": {"method": "r²SCAN", "program": "dft", "energy_above_hull_meV_per_atom": 10, "magnetic_order": "none"}, "notes_on_the_results": {"notes": ["In r²SCAN the crystal has no gap, so any laser would be in resonance.", "Its harmonic spectrum, by frozen waves, has a mode of 22i cm⁻¹ at X, so the crystal may distort at 0 K, and all of this is for the undistorted structure.", "The remaining notes are on the crystal's structure and ground state.", "Learned potentials relaxed some other structures of this formula and put them higher, and DFT didn't calculate them, so one may still be lower."]}, "run_times": {"this_property": ["r²SCAN DFPT Γ-point phonons with their ground state (4 atoms, 14×14×14 k-mesh): 3.3 min on 16 vCPUs (Intel Xeon)."]}}